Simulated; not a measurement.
{"formula": "Hf2ON2", "space_group": "P1", "property": "electric field gradients and quadrupole couplings", "method": {"name": "r²SCAN", "program": "dft", "known_error": "In our tests on 74 crystals, 83 quadrupole couplings of various elements lay typically 10% from the measured ones, and within 25% four times in five, though small ones can be far off."}, "notes": ["The gradients are for atoms at rest. Vzz is the tensor's principal value of largest size. A coupling is the size of eQVzz/h, for the isotope's tabulated quadrupole moment Q (Stone, IAEA, INDC(NDS)-0833, 2021). A site's number counts its element's sites in the structure's order.", "Spin–orbit coupling is left out, which can move the gradients at and beside Hf. In our tests it moved some heavy elements' by next to nothing, and Bi's in Bi₂Se₃ by over half.", "The remaining notes are on the crystal's structure and ground state.", "The gap in r²SCAN is typically 20 to 30% too narrow, by our tests."], "caution": "Some of these results are doubtful; see the notes after them.", "values": {"sites": {"Hf1": {"Vzz_1e21_V_per_m2": -17.1, "asymmetry": 0.73, "isotope": "177Hf", "quadrupole_coupling_size_MHz": 1392, "highest_NQR_line_MHz": 281}, "Hf2": {"Vzz_1e21_V_per_m2": -18.3, "asymmetry": 0.51, "isotope": "177Hf", "quadrupole_coupling_size_MHz": 1489, "highest_NQR_line_MHz": 311}, "Hf3": {"Vzz_1e21_V_per_m2": -17.4, "asymmetry": 0.79, "isotope": "177Hf", "quadrupole_coupling_size_MHz": 1417, "highest_NQR_line_MHz": 283}, "Hf4": {"Vzz_1e21_V_per_m2": 26.9, "asymmetry": 0.7, "isotope": "177Hf", "quadrupole_coupling_size_MHz": 2192, "highest_NQR_line_MHz": 446}, "Hf5": {"Vzz_1e21_V_per_m2": 28.8, "asymmetry": 0.58, "isotope": "177Hf", "quadrupole_coupling_size_MHz": 2344, "highest_NQR_line_MHz": 485}, "Hf6": {"Vzz_1e21_V_per_m2": 31.6, "asymmetry": 0.39, "isotope": "177Hf", "quadrupole_coupling_size_MHz": 2578, "highest_NQR_line_MHz": 544}, "Hf7": {"Vzz_1e21_V_per_m2": -24.6, "asymmetry": 0.53, "isotope": "177Hf", "quadrupole_coupling_size_MHz": 2007, "highest_NQR_line_MHz": 417}, "Hf8": {"Vzz_1e21_V_per_m2": -13.5, "asymmetry": 0.77, "isotope": "177Hf", "quadrupole_coupling_size_MHz": 1099, "highest_NQR_line_MHz": 221}, "Hf9": {"Vzz_1e21_V_per_m2": -15.0, "asymmetry": 0.44, "isotope": "177Hf", "quadrupole_coupling_size_MHz": 1218, "highest_NQR_line_MHz": 256}, "Hf10": {"Vzz_1e21_V_per_m2": 31.0, "asymmetry": 0.78, "isotope": "177Hf", "quadrupole_coupling_size_MHz": 2528, "highest_NQR_line_MHz": 506}, "Hf11": {"Vzz_1e21_V_per_m2": -11.4, "asymmetry": 0.5, "isotope": "177Hf", "quadrupole_coupling_size_MHz": 926, "highest_NQR_line_MHz": 193}, "Hf12": {"Vzz_1e21_V_per_m2": 19.3, "asymmetry": 0.85, "isotope": "177Hf", "quadrupole_coupling_size_MHz": 1577, "highest_NQR_line_MHz": 311}, "Hf13": {"Vzz_1e21_V_per_m2": 32.8, "asymmetry": 0.33, "isotope": "177Hf", "quadrupole_coupling_size_MHz": 2673, "highest_NQR_line_MHz": 566}, "Hf14": {"Vzz_1e21_V_per_m2": 31.5, "asymmetry": 0.38, "isotope": "177Hf", "quadrupole_coupling_size_MHz": 2569, "highest_NQR_line_MHz": 543}, "Hf15": {"Vzz_1e21_V_per_m2": -29.7, "asymmetry": 0.69, "isotope": "177Hf", "quadrupole_coupling_size_MHz": 2423, "highest_NQR_line_MHz": 493}, "Hf16": {"Vzz_1e21_V_per_m2": 25.0, "asymmetry": 0.71, "isotope": "177Hf", "quadrupole_coupling_size_MHz": 2035, "highest_NQR_line_MHz": 413}, "O1": {"Vzz_1e21_V_per_m2": 1.87, "asymmetry": 0.99, "isotope": "17O", "quadrupole_coupling_size_MHz": 1.16, "highest_NQR_line_MHz": 0.307}, "O2": {"Vzz_1e21_V_per_m2": 2.34, "asymmetry": 0.61, "isotope": "17O", "quadrupole_coupling_size_MHz": 1.45, "highest_NQR_line_MHz": 0.409}, "O3": {"Vzz_1e21_V_per_m2": -1.6, "asymmetry": 0.98, "isotope": "17O", "quadrupole_coupling_size_MHz": 0.992, "highest_NQR_line_MHz": 0.263}, "O4": {"Vzz_1e21_V_per_m2": -1.46, "asymmetry": 0.99, "isotope": "17O", "quadrupole_coupling_size_MHz": 0.906, "highest_NQR_line_MHz": 0.24}, "O5": {"Vzz_1e21_V_per_m2": 1.78, "asymmetry": 0.68, "isotope": "17O", "quadrupole_coupling_size_MHz": 1.1, "highest_NQR_line_MHz": 0.308}, "O6": {"Vzz_1e21_V_per_m2": 1.91, "asymmetry": 0.81, "isotope": "17O", "quadrupole_coupling_size_MHz": 1.18, "highest_NQR_line_MHz": 0.323}, "O7": {"Vzz_1e21_V_per_m2": 1.76, "asymmetry": 0.55, "isotope": "17O", "quadrupole_coupling_size_MHz": 1.09, "highest_NQR_line_MHz": 0.31}, "O8": {"Vzz_1e21_V_per_m2": 1.93, "asymmetry": 0.62, "isotope": "17O", "quadrupole_coupling_size_MHz": 1.2, "highest_NQR_line_MHz": 0.337}, "N1": {"Vzz_1e21_V_per_m2": 1.4, "asymmetry": 0.9, "Vzz_axis": "at 58° to its shortest bond (to Hf)", "isotope": "14N", "quadrupole_coupling_size_MHz": 0.693, "highest_NQR_line_MHz": 0.675}, "N2": {"Vzz_1e21_V_per_m2": 1.49, "asymmetry": 0.21, "Vzz_axis": "at 71° to its shortest bond (to Hf)", "isotope": "14N", "quadrupole_coupling_size_MHz": 0.734, "highest_NQR_line_MHz": 0.59}, "N3": {"Vzz_1e21_V_per_m2": 1.32, "asymmetry": 0.48, "Vzz_axis": "at 79° to its shortest bond (to Hf)", "isotope": "14N", "quadrupole_coupling_size_MHz": 0.653, "highest_NQR_line_MHz": 0.568}, "N4": {"Vzz_1e21_V_per_m2": 1.27, "asymmetry": 0.64, "Vzz_axis": "at 34° to its shortest bond (to Hf)", "isotope": "14N", "quadrupole_coupling_size_MHz": 0.629, "highest_NQR_line_MHz": 0.572}, "N5": {"Vzz_1e21_V_per_m2": 1.19, "asymmetry": 0.9, "Vzz_axis": "at 82° to its shortest bond (to Hf)", "isotope": "14N", "quadrupole_coupling_size_MHz": 0.588, "highest_NQR_line_MHz": 0.573}, "N6": {"Vzz_1e21_V_per_m2": 1.45, "asymmetry": 0.83, "Vzz_axis": "at 58° to its shortest bond (to Hf)", "isotope": "14N", "quadrupole_coupling_size_MHz": 0.715, "highest_NQR_line_MHz": 0.684}, "N7": {"Vzz_1e21_V_per_m2": 1.24, "asymmetry": 0.73, "Vzz_axis": "at 62° to its shortest bond (to Hf)", "isotope": "14N", "quadrupole_coupling_size_MHz": 0.614, "highest_NQR_line_MHz": 0.573}, "N8": {"Vzz_1e21_V_per_m2": 1.21, "asymmetry": 0.41, "Vzz_axis": "at 62° to its shortest bond (to Hf)", "isotope": "14N", "quadrupole_coupling_size_MHz": 0.598, "highest_NQR_line_MHz": 0.51}, "N9": {"Vzz_1e21_V_per_m2": 1.02, "asymmetry": 0.5, "Vzz_axis": "at 21° to its shortest bond (to Hf)", "isotope": "14N", "quadrupole_coupling_size_MHz": 0.504, "highest_NQR_line_MHz": 0.44}, "N10": {"Vzz_1e21_V_per_m2": -1.39, "asymmetry": 0.83, "Vzz_axis": "at 45° to its shortest bond (to Hf)", "isotope": "14N", "quadrupole_coupling_size_MHz": 0.688, "highest_NQR_line_MHz": 0.659}, "N11": {"Vzz_1e21_V_per_m2": -1.14, "asymmetry": 0.99, "isotope": "14N", "quadrupole_coupling_size_MHz": 0.562, "highest_NQR_line_MHz": 0.56}, "N12": {"Vzz_1e21_V_per_m2": 1.41, "asymmetry": 0.59, "Vzz_axis": "at 76° to its shortest bond (to Hf)", "isotope": "14N", "quadrupole_coupling_size_MHz": 0.696, "highest_NQR_line_MHz": 0.625}, "N13": {"Vzz_1e21_V_per_m2": 1.17, "asymmetry": 0.66, "Vzz_axis": "at 38° to its shortest bond (to Hf)", "isotope": "14N", "quadrupole_coupling_size_MHz": 0.579, "highest_NQR_line_MHz": 0.53}, "N14": {"Vzz_1e21_V_per_m2": 1.58, "asymmetry": 0.24, "Vzz_axis": "at 70° to its shortest bond (to Hf)", "isotope": "14N", "quadrupole_coupling_size_MHz": 0.783, "highest_NQR_line_MHz": 0.633}, "N15": {"Vzz_1e21_V_per_m2": 1.87, "asymmetry": 0.29, "Vzz_axis": "at 71° to its shortest bond (to Hf)", "isotope": "14N", "quadrupole_coupling_size_MHz": 0.924, "highest_NQR_line_MHz": 0.76}, "N16": {"Vzz_1e21_V_per_m2": -1.16, "asymmetry": 0.74, "Vzz_axis": "at 34° to its shortest bond (to Hf)", "isotope": "14N", "quadrupole_coupling_size_MHz": 0.575, "highest_NQR_line_MHz": 0.537}}}, "structure": {"cell": {"a": 8.701, "b": 8.704, "c": 8.708, "alpha": 109.4, "beta": 109.61, "gamma": 109.39}, "sites": [["Hf", "1a", 0, 0, 0], ["Hf", "1a", 0.0002, 0.494, 0.4993], ["Hf", "1a", 0.0345, 0.2881, 0.8212], ["Hf", "1a", 0.2216, 0.2517, 0.5469], ["Hf", "1a", 0.2441, 0.0434, 0.7881], ["Hf", "1a", 0.2506, 0.5458, 0.2971], ["Hf", "1a", 0.2866, 0.8199, 0.0444], ["Hf", "1a", 0.4689, 0.7771, 0.7445], ["Hf", "1a", 0.4992, 0.0698, 0.5712], ["Hf", "1a", 0.4995, 0.5714, 0.0774], ["Hf", "1a", 0.528, 0.2713, 0.3159], ["Hf", "1a", 0.7201, 0.759, 0.5461], ["Hf", "1a", 0.7373, 0.5225, 0.7868], ["Hf", "1a", 0.7524, 0.0432, 0.3021], ["Hf", "1a", 0.784, 0.328, 0.0431], ["Hf", "1a", 0.961, 0.7828, 0.26], ["O", "1a", 0.015, 0.2602, 0.0701], ["O", "1a", 0.0249, 0.7662, 0.0313], ["O", "1a", 0.2041, 0.7599, 0.7583], ["O", "1a", 0.4802, 0.4883, 0.2787], ["O", "1a", 0.5179, 0.7951, 0.014], ["O", "1a", 0.5196, 0.0628, 0.8367], ["O", "1a", 0.8026, 0.5532, 0.5655], ["O", "1a", 0.9862, 0.0443, 0.2508], ["N", "1a", 0.0223, 0.5778, 0.297], ["N", "1a", 0.2146, 0.9884, 0.5176], ["N", "1a", 0.2381, 0.5702, 0.0533], ["N", "1a", 0.262, 0.5026, 0.5294], ["N", "1a", 0.2814, 0.0784, 0.0617], ["N", "1a", 0.3012, 0.3086, 0.827], ["N", "1a", 0.4801, 0.3105, 0.5484], ["N", "1a", 0.4905, 0.8065, 0.5173], ["N", "1a", 0.5101, 0.0176, 0.3211], ["N", "1a", 0.7026, 0.5232, 0.0144], ["N", "1a", 0.7174, 0.7723, 0.8064], ["N", "1a", 0.7371, 0.2601, 0.2428], ["N", "1a", 0.7603, 0.8073, 0.334], ["N", "1a", 0.7829, 0.2935, 0.7826], ["N", "1a", 0.9773, 0.0034, 0.747], ["N", "1a", 0.9768, 0.2714, 0.5607]], "relaxed_in": "r²SCAN", "starting_structure": "a calculated one from the Materials Project"}, "ground_state": {"method": "r²SCAN", "program": "dft", "energy_above_hull_meV_per_atom": 0, "magnetic_order": "none"}, "notes_on_the_results": {"notes": ["By Löwdin's projections, N14's p orbital along the axis of Vzz holds 1.42 electrons, and the two across it 1.46 each on average; N15's p orbital along the axis of Vzz holds 1.41 electrons, and the two across it 1.45 each on average; N2's p orbital along the axis of Vzz holds 1.41 electrons, and the two across it 1.46 each on average. These counts move charge from anions to cations, so they compare only between sites with like neighbours, and to about 0.03 electron. In our tests an imbalance of under 0.2 electron followed the gradient poorly.", "Where the asymmetry is near 1, Vzz's sign and axis say little."]}, "run_times": {"this_property": ["r²SCAN single point with electric field gradients (40 atoms, 96 k-points): 1.7 min on 16 vCPUs (AMD EPYC).", "r²SCAN single point (40 atoms, 96 k-points): 2.9 min on 16 vCPUs (AMD EPYC).", "Together these used 73 vCPU-minutes."]}}